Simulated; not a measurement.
{"reaction": "RhCp(CO)(N2) → RhCp(N2) + CO", "what": "Loss of CO from carbonyl(cyclopentadienyl)(dinitrogen)rhodium as a neutral molecule, in the gas", "ligands": {"Cp": "cyclopentadienyl", "CO": "carbonyl", "N2": "dinitrogen"}, "about": "Each species is calculated as one uncharged molecule in vacuum, in its lowest form found, whatever its form in a real solid, liquid or vapour. Molecules are chosen to fill series, and some have never been made.", "series": ["Loss of CO from MCp(CO)(N2) as a neutral molecule, in the gas", "Loss of CO from RhCp(CO)Z (Z neutral) as a neutral molecule, in the gas"], "method": {"program": "The DFT code, in Gaussian basis sets, with all electrons and scalar relativity (X2C).", "structures": "Shapes, conformers and spins were searched with the learned potential OrbMol-v2. The lowest few of each spin were then relaxed in PBE0-D3(BJ), which also gave the harmonic vibrations. That used x2c-TZVPPall on C and H, and the energies' basis on other atoms.", "energies": "Single points on those structures, each with a search for lower electronic states, in x2c-TZVPPall (quadruple zeta from K on) with added diffuse functions, and with no counterpoise correction. Open shells are unrestricted, and so is a singlet where that lowers it. Each species has the spin that is lowest in ωB97M-V, which is the main method. ωB97M(2) is a double hybrid. Its second-order term can fail badly for a partly filled d shell, above all in the first row.", "CCSD(T)": "On restricted Hartree–Fock orbitals, in x2c-TZVPPall, plus MP2's change on going to x2c-QZVPPall with added diffuse functions. Hf to Hg instead have cc-pwCVTZ-PP and cc-pwCVQZ-PP, with core potentials. The valence is correlated, with any shells just under it, and the rest is frozen. It isn't extrapolated to a complete basis.", "thermal_terms": "An ideal gas at 1 bar, of rigid rotors with PBE0-D3(BJ)'s unscaled harmonic vibrations. The entropy of modes under about 100 cm⁻¹ is damped by Grimme's formula. Only one conformer counts, so entropies and free energies of floppy molecules are rough. All the methods share these terms, and the spin–orbit shift.", "charges_and_bond_orders": "Intrinsic charges and spin populations come from the DFT code's own form of intrinsic atomic orbitals, and bond orders are Wiberg–Mayer indices in similar orbitals.", "spin_orbit_coupling": "Its shift is that of self-consistent two-component PBE0, in a triple-zeta basis with spin–orbit core potentials on heavy atoms. A light degenerate radical has its first-order lowering instead, and a free F, Cl or Br atom has its hydride's shift plus that lowering (an atom's from the DFT code's built-in PBE atom)."}, "check_against_measurements": "This reaction counts as unchecked, as the check had too few cases like it. On 25 measured binding enthalpies of neutral ligands (mostly CO on transition metals, and amines and ethers on group 13), ωB97M-V is off by a mean of 13 kJ/mol (12%), and misses the marks that were set beforehand.", "check_of_the_search": "Of 139 random reactions that were searched again, with 2.5 times the effort and other random starts, 0 of 263 species and 2 of 32 saddles came out over 4 kJ/mol lower. The largest fall in a barrier was 41 kJ/mol (13%). The reaction enthalpies moved by a mean of 0.1 kJ/mol (0.04%). That leaves out 1 whose repeat hadn't ended.", "products_less_reactants": {"enthalpy_at_298_K_kJ_per_mol": {"ωB97M-V": 198.2, "PBE0-D3(BJ)": 222.5, "r²SCAN-D4": 237.6, "ωB97M(2)": 232.5, "CCSD(T)": 222.0}, "agreement": "The 5 values agree on its sign. They span 39 kJ/mol, or 20% of ωB97M-V's.", "its_parts_kJ_per_mol": {"ωB97M-V electronic energy": 207.7, "spin–orbit shift": -0.9, "PBE0-D3(BJ) zero-point energy": -12.5, "heating to 298 K": 4.0}, "PBE0-D3(BJ)_entropy_at_298_K_J_per_mol_K": 171, "ωB97M-V_Gibbs_energy_at_1_bar_kJ_per_mol": {"298 K": 147, "500 K": 112, "700 K": 77}, "D3(BJ)_dispersion's_part_of_PBE0's_value_kJ_per_mol": 8.9}, "the_broken_bond_in_PBE0-D3(BJ)": {"ligand": "CO", "distances_Å": {"Rh–C": 1.838}, "bond_order": 1.08, "relaxed_force_constant_N_per_m": 336, "ligand's_intrinsic_charge_e": -0.12, "ligand's_Bader_charge_e": -0.17, "electronic_energy_to_part_the_unrelaxed_fragments_kJ_per_mol": 245, "their_relaxation_afterwards_kJ_per_mol": {"the rest": -11, "the ligand": -2}}, "ceilings_on_the_rate": {"method": "A rough ceiling, as no path was searched: the equilibrium constant, times the rate at which the two products would rejoin if every collision of hard spheres 5 Å across did so, and at most kT/h. A barrier to rejoining, a change of spin or the need to line up makes the real rate lower, perhaps by powers of ten. It's the forward rate alone, in the high-pressure limit, so a small molecule at a reactor's pressure can be far slower, and a surface far faster. The rates aren't checked against measurements, and an error of 10 kJ/mol changes one 8-fold at 300 °C. The methods share their entropies, whose error can be tenfold too, and isn't in the spread.", "200 °C": {"log10_of_the_rate_per_s": {"ωB97M-V": -3.0, "PBE0-D3(BJ)": -5.7, "r²SCAN-D4": -7.4, "ωB97M(2)": -6.8, "CCSD(T)": -5.6}, "spread_across_methods_in_powers_of_ten": 4.3, "in_ωB97M-V": {"set_by": "the products' parting", "ΔH_kJ_per_mol": 198, "log10_of_the_prefactor_of_exp(−ΔH/RT)_per_s": 18.8}}, "300 °C": {"log10_of_the_rate_per_s": {"ωB97M-V": 0.8, "PBE0-D3(BJ)": -1.4, "r²SCAN-D4": -2.8, "ωB97M(2)": -2.3, "CCSD(T)": -1.4}, "spread_across_methods_in_powers_of_ten": 3.6, "in_ωB97M-V": {"set_by": "the products' parting", "ΔH_kJ_per_mol": 197, "log10_of_the_prefactor_of_exp(−ΔH/RT)_per_s": 18.7}}, "400 °C": {"log10_of_the_rate_per_s": {"ωB97M-V": 3.4, "PBE0-D3(BJ)": 1.6, "r²SCAN-D4": 0.4, "ωB97M(2)": 0.8, "CCSD(T)": 1.6}, "spread_across_methods_in_powers_of_ten": 3.1, "in_ωB97M-V": {"set_by": "the products' parting", "ΔH_kJ_per_mol": 196, "log10_of_the_prefactor_of_exp(−ΔH/RT)_per_s": 18.7}}}, "species": [{"species": "RhCp(CO)(N2)", "name": "carbonyl(cyclopentadienyl)(dinitrogen)rhodium", "formula": "C6H5N2ORh", "spin": "singlet", "spins_tried": ["singlet", "triplet"], "starts_relaxed": {"by the learned potential": 29, "by DFT, until clearly higher": 2}, "in_PBE0-D3(BJ)": {"bonds_to_the_centre": [{"ligand": "Cp", "count": 1, "binds": "by 5 of its 5 possible donor atoms", "distances_Å": {"Rh–C": [2.164, 2.277, 2.277, 2.286, 2.286]}, "sum_of_those_bonds'_orders": 1.09, "ligand's_intrinsic_charge_e": -0.37}, {"ligand": "CO", "count": 1, "distances_Å": {"Rh–C": 1.838}, "bond_order": 1.08, "relaxed_force_constant_N_per_m": 336, "ligand's_intrinsic_charge_e": -0.12}, {"ligand": "N2", "count": 1, "distances_Å": {"Rh–N": 1.937}, "bond_order": 0.57, "relaxed_force_constant_N_per_m": 210, "ligand's_intrinsic_charge_e": -0.04}], "angles_degrees": {"C–Rh–Cp": [135], "C–Rh–N": [91], "Cp–Rh–N": [134]}, "centre's_charge_e": {"intrinsic": 0.53, "Bader": 0.52}, "dipole_moment_D": 2.4, "highest_filled_level_eV": -5.69, "orbital_gap_eV": 4.61, "zero_point_energy_kJ_per_mol": 265.1, "entropy_at_298_K_J_per_mol_K": 407, "strongest_harmonic_infrared_bands_[cm⁻¹,km/mol]": [[516, 18], [566, 28], [803, 73], [2095, 936], [2339, 441]], "atoms_Å": "Rh 0.000 0.000 0.000; C 1.334 -1.597 0.591; C 1.457 -0.622 1.635; C 0.193 -0.496 2.223; C -0.692 -1.460 1.618; C 0.026 -2.180 0.656; H 2.138 -1.935 -0.045; H 2.340 -0.053 1.875; H -0.077 0.190 3.010; H -1.727 -1.607 1.882; H -0.347 -2.979 0.036; C 0.667 0.426 -1.659; O 1.091 0.682 -2.690; N -1.373 1.358 -0.148; N -2.161 2.125 -0.213"}}, {"species": "RhCp(N2)", "name": "(cyclopentadienyl)(dinitrogen)rhodium", "formula": "C5H5N2Rh", "spin": "triplet", "⟨S²⟩_in_ωB97M-V": 2.006, "spins_tried": ["singlet", "triplet"], "electronic_energies_of_other_low_spins_over_this_one_kJ_per_mol": {"broken-symmetry singlet (a mixture of spins, with ⟨S²⟩ = 0.52 in ωB97M-V)": {"ωB97M-V": 10.2, "PBE0-D3(BJ)": 11.5, "r²SCAN-D4": 12.1, "ωB97M(2)": 6.3}}, "starts_relaxed": {"by the learned potential": 82, "by DFT, until clearly higher": 2}, "in_PBE0-D3(BJ)": {"bonds_to_the_centre": [{"ligand": "Cp", "count": 1, "binds": "by 5 of its 5 possible donor atoms", "distances_Å": {"Rh–C": [2.195, 2.234, 2.234, 2.294, 2.295]}, "sum_of_those_bonds'_orders": 1.45, "ligand's_intrinsic_charge_e": -0.39}, {"ligand": "N2", "count": 1, "distances_Å": {"Rh–N": 1.962}, "bond_order": 0.58, "relaxed_force_constant_N_per_m": 179, "ligand's_intrinsic_charge_e": -0.07}], "angles_degrees": {"Cp–Rh–N": [142]}, "centre's_charge_e": {"intrinsic": 0.45, "Bader": 0.41}, "centre's_intrinsic_spin_population": 1.38, "dipole_moment_D": 0.79, "highest_filled_level_eV": -5.22, "orbital_gap_eV": 2.84, "zero_point_energy_kJ_per_mol": 239.3, "entropy_at_298_K_J_per_mol_K": 380, "strongest_harmonic_infrared_bands_[cm⁻¹,km/mol]": [[384, 34], [795, 63], [816, 14], [1025, 32], [2313, 686]], "atoms_Å": "Rh 0.000 0.000 0.000; C -1.183 1.009 -1.604; C -1.032 1.876 -0.484; C 0.354 2.177 -0.353; C 1.051 1.497 -1.385; C 0.103 0.777 -2.157; H -2.113 0.609 -1.976; H -1.829 2.273 0.124; H 0.795 2.820 0.392; H 2.117 1.516 -1.545; H 0.321 0.151 -3.007; N 0.997 -1.661 0.309; N 1.599 -2.578 0.418"}}, {"species": "CO", "name": "carbon monoxide", "formula": "CO", "smiles": "[C-]#[O+]", "spin": "singlet"}], "run_times": ["search over shapes, conformers and spins, with the learned potential OrbMol-v2, 3 runs (2 to 15 atoms): 11 to 157 s each on 4 vCPUs (AMD EPYC, Intel Xeon).", "PBE0-D3(BJ) relaxations and vibrations, in the DFT code, 2 runs (13 to 15 atoms): 445 to 586 s each on 8 vCPUs (AMD EPYC).", "single points in four functionals, with PBE0's charges and bond orders, in the DFT code, 3 runs (13 to 15 atoms): 216 to 314 s each on 8 vCPUs (AMD EPYC).", "PBE0-D3(BJ) relaxations and vibrations, in the DFT code (2 atoms): 6 s on 4 vCPUs (AMD EPYC).", "single points in four functionals, with PBE0's charges and bond orders, in the DFT code (2 atoms): 9 s on 4 vCPUs (AMD EPYC).", "PBE0 single points without and with spin–orbit coupling, in the DFT code (15 atoms): 12 s on 8 vCPUs (AMD EPYC).", "CCSD(T) in a triple-zeta basis, and MP2 in a quadruple-zeta one, in the DFT code (15 atoms): 485 s on 16 vCPUs (AMD EPYC).", "PBE0 single points without and with spin–orbit coupling, in the DFT code, 2 runs (2 to 13 atoms): 3 to 84 s each on 4 vCPUs (AMD EPYC).", "CCSD(T) in a triple-zeta basis, and MP2 in a quadruple-zeta one, in the DFT code, in which at least one calculation stopped for want of memory (13 atoms): 400 s on 16 vCPUs (AMD EPYC).", "CCSD(T) in a triple-zeta basis, and MP2 in a quadruple-zeta one, in the DFT code (13 atoms): 903 s on 32 vCPUs (AMD EPYC).", "CCSD(T) in a triple-zeta basis, and MP2 in a quadruple-zeta one, in the DFT code (2 atoms): 3 s on 4 vCPUs (AMD EPYC).", "PBE0-D3(BJ) single points of the two unrelaxed fragments, in the DFT code (13 atoms): 16 s on 4 vCPUs (AMD EPYC)."]}